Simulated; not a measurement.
{"formula": "Nb5Ga4", "space_group": "P6_3/mcm", "property": "phonon-limited electrical resistivity", "method": {"name": "An attempt at harmonic phonons and their coupling to the electrons by linear response in r²SCAN, without spin–orbit coupling, and then at the Boltzmann equation, whose result our own script scales to the converged plasma energy", "program": "dft"}, "notes": ["The DFT code relaxed the crystal again in r²SCAN, where its volume is the same. Linear response gave its harmonic phonons and their coupling to the electrons, on a mesh that stands for a supercell 16 Å wide. The electrons' smearing of 0.4 eV, with which the phonons were calculated, can hide a weak charge-density wave. For the sums over the Fermi surface, the phonons and their coupling were interpolated onto a much denser mesh."], "caution": "Some of these results are doubtful; see the notes after them.", "values": {"resistivity_300K_microohm_cm": null}, "structure": {"cell": {"a": 7.956, "c": 5.441}, "sites": [["Nb", "4d", "1/3", "2/3", 0], ["Nb", "6g", 0.2794, 0, 0.25], ["Ga", "2b", 0, 0, 0], ["Ga", "6g", 0.6153, 0, 0.25]], "relaxed_in": "r²SCAN", "starting_structure": "a measured one from the Crystallography Open Database"}, "ground_state": {"method": "r²SCAN", "program": "dft", "energy_above_hull_meV_per_atom": 16, "magnetic_order": "none"}, "notes_on_the_results": {"notes": ["No value is given. Its Fermi surface has features that are too fine for the mesh. There were 2 runs, in which the phonons' mesh, the k-points and the Fermi surface's mesh stood for supercells of the following widths. At 16, 32 and 96 Å, the Fermi surface wasn't well resolved, and λ was 0.51. At 16, 32 and 127 Å, the same happened. No larger mesh was tried, by our limits on a calculation's memory and time.", "The run's numbers follow all the same. They may be far off.", "By the Boltzmann equation, phonons give a perfect crystal 69.0 μΩ cm at 300 K, as the inverse of its mean conductivity. It is 81.8 in the plane of a and b, and 52.6 along c.", "Carriers, in r²SCAN: a plasma energy of 2.62 eV, 0.39 states per eV per atom at the Fermi level, and a root mean square speed of 0.34 × 10⁶ m/s. The plasma energy is a root mean square over directions. It is 2.45 in the plane of a and b, and 2.94 along c.", "Scattering: λ = 0.51, and λ_tr = 0.49 with each collision counted by how much it turns the current. Half of λ_tr comes from phonons under 14.2 meV. The lifetime, by Drude's formula, is 10.3 fs.", "In μΩ cm, the resistivity is 1207 λ_tr over the square of the plasma energy in eV, times 0.96 for how fully 300 K excites the phonons, and times 0.83 for the rest: the current favours the states that scatter least, and the bands change within kT of the Fermi level. With only the temperature and the phonons' excitation changed, as in Ziman's formula, it rises by 0.359% per K at 300 K, and falls to 11.6 μΩ cm at 77 K, where that formula errs high. Half of the resistivity at 77 K comes from phonons under 11.7 meV.", "The mean free path, weighted by the current, is 4.16 nm. A square wire 8 nm wide along c, the best of three directions at right angles, would have 73.4 μΩ cm, if its walls scatter every electron diffusely. Wires in other directions may differ: in our two tests on cubic metals, they gave up to 7% more in NiAl, and about twice as much in ReO₃.", "By Drude's formula, the resistivity is scaled from the plasma energy on the Fermi surface's mesh to the converged one. The mean free path isn't scaled, and its change with the mesh isn't given. With an eighth of the points on the mesh for the Fermi surface, the resistivity comes out within 1%, and the wire's differs by under 1%. The density of states on the mesh for the Fermi surface is 12% above the converged one, so λ is probably about as much too high. The figure that is given for the states at the Fermi level is the converged one, and not the mesh's. These numbers are from the run at 16, 32 and 127 Å. At q = (0, 0, 0.5) and q = (0.5, 0, 0.5) in the reciprocal axes of the cell that is given, where a distortion would double the primitive cell, the phonons are merely interpolated, so an instability there could be missed."], "on_the_method": {"known_error": "In our tests it gave 0.35 to 1.6 times the measured resistivities of 37 compounds, and typically 0.85 times. Those runs had passed the checks that this one failed."}}, "run_times": {"this_property": ["r²SCAN single point (18 atoms, 45 k-points): 10 s on 4 vCPUs (AMD EPYC).", "r²SCAN single point (18 atoms, 441 k-points): 10 s on 16 vCPUs (AMD EPYC).", "r²SCAN relaxation (18 atoms, 175 k-points, 4 steps): 10 s on 16 vCPUs (AMD EPYC).", "r²SCAN DFPT electron–phonon coupling with its ground state, Boltzmann resistivity and Eliashberg equations, 2 runs (18 atoms, 96 k-points, 12-point q-mesh): 19 min (2,592-point fine k- and q-mesh) and 22 min (6,144-point fine k- and q-mesh) on 60 vCPUs (Intel Xeon).", "Together these used 41 vCPU-hours."]}}